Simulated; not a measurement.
{"fragment": "CCCCC", "formula": "C5", "face": "δ-Ni₂Si(100)", "about": "Part of a survey of atoms and small clusters of C, B, Si and P, some with N or O, which a precursor or co-reactant might leave in the thermal atomic layer deposition of Ni2Si on itself. The slab was cut from the crystal at rev-vdW-DF2's lattice (a = 5.016, b = 3.715, c = 7.040 Å), and is 6.9 Å thick, with its lowest 44% of atoms held and Ni outermost. In rev-vdW-DF2 it had the lowest surface energy, by only 1 to 3%, of 57 endings of 9 low-index faces that aren't polar, each in its smallest cell, at chemical potentials midway between those of the film's equilibria with its two neighbouring solids. In rev-vdW-DF2's tests of this slab with Cl, CO and an adatom, a finer k-mesh than the energies' moved an energy of adsorption by up to 0.007 eV (0.5%), a wider cell (where the site was the same) by 0.009 eV (0.7%), and more held layers by 0.07 eV (5.0%), where the percentages are of those energies' mean size. The film is taken to be this form of the crystal, though it may grow in another, or be amorphous.", "method": "Plane-wave PAW DFT. rev-vdW-DF2 made the structures and vibrations, from starts that learned potentials proposed, and r²SCAN+rVV10, optB88-vdW and RPBE are single points on those structures. optB88-vdW is close kin to rev-vdW-DF2, so their agreement shows little, and RPBE has no dispersion, so it binds large fragments too weakly. A star marks what is adsorbed. Each fragment is alone in its cell on a clean face, where a film that grows is crowded and rough. Energies are electronic, with no zero-point energy unless they say so. The slab is Ni48Si24, with its lowest 32 atoms held, in a cell of 1.05 nm² by 22.5 Å, with a dipole correction. Its k-mesh is 2×2 shifted for structures and 3×3 for energies, which are extrapolated from a Gaussian smearing of 0.2 eV. Each energy had a search for lower electronic states. rev-vdW-DF2's also tested for a magnet, and the other methods have spin only where it found one. Free molecules and solids were relaxed in rev-vdW-DF2 too, in cells and meshes of their own, and each method has one cutoff for them and the slab. Atoms count as bonded within 1.22 times the sum of their covalent radii plus 0.1 Å, and hollows of different stacking aren't told apart. Wavenumbers are with the slab held still, so by the reduced mass the stretch of a bond to one of its atoms is too low, by up to about half where that atom is much the lighter.", "search": "The learned potential PET-MAD relaxed 112 starts, which were made by docking it at random sites. It then tried 96 changes to the lowest. Another learned potential relaxed 144 more starts. DFT relaxed 5 of the proposed structures.", "known_errors": ["Against 9 binding energies of H, O and small molecules on Ru, Rh and Ir, derived from measurements, the mean absolute error was 0.33 eV (29% of the mean size) in rev-vdW-DF2, 0.49 (43%) in r²SCAN+rVV10, 0.33 (29%) in optB88-vdW and 0.29 (25%) in RPBE. In rev-vdW-DF2, all of them were too strong. RPBE's error is mostly that of NH₃ and two alkanes, which it binds too weakly or not at all. In rev-vdW-DF2, 7 differences between them of over 0.2 eV (0.61 on average) were 25% off, and 100% had the right sign. So rev-vdW-DF2 missed our pass mark (0.2 eV and 25%, with differences under 50% off and 85% right in sign). Trends between faces are barely tested. No measured case had a halogen, a precursor or a large ligand, or was on Mo or a compound.", "No measured case had B, Si, P, a bare cluster or a C–C scission, and the error in an energy of formation grows with each atom.", "A random 75 early fragments were searched again, about three times as hard and from another seed. In rev-vdW-DF2 that found a state over 0.1 eV lower (3% of a mean formation energy) in 6 of them, by at most 0.8 eV. The larger ones among them had had about 50 to 65 starts on PET-MAD, where later ones have 112."], "first_starts_that_became_something_else_on_PET-MAD": {"ring-C5*": 1}, "formation_energy_eV": {"reaction": "5 CH4(g) → CCCCC* + 10 H2(g)", "rev-vdW-DF2": 9.81, "r²SCAN+rVV10": 10.64, "optB88-vdW": 9.7, "RPBE": 11.07, "range": "1.37 eV, 13% of their mean size (0.94 eV without RPBE)", "signs": "agree"}, "formation_energy_per_atom_eV": {"rev-vdW-DF2": 1.96, "r²SCAN+rVV10": 2.13, "optB88-vdW": 1.94, "RPBE": 2.21}, "in_rev-vdW-DF2": {"bonded": "C to 2 Ni and 1 Si (×2); C to 1 Ni (×2)", "bonds_to_the_slab_Å": {"C1–Si(s)": [1.84], "C1–Ni(s)": [2.01, 2.06], "C2–Ni(s)": [2.1], "C4–Ni(s)": [2.1], "C5–Si(s)": [1.84], "C5–Ni(s)": [2.01, 2.06]}, "own_bonds_Å": {"C1–C2": 1.32, "C2–C3": 1.31, "C3–C4": 1.31, "C4–C5": 1.32}, "bader_charge_e": -2.09, "bader_charges_e": {"C1": -0.82, "C2": -0.25, "C3": 0.04, "C4": -0.25, "C5": -0.82}, "work_function_eV": {"clean": 4.95, "with_it": 5.1}, "d_band_centre_of_the_bonded_atoms_when_clean_eV": -1.48, "largest_move_of_a_slab_atom_Å": 0.62, "wavenumbers_cm-1": "126 247 250 271 292 347 359 362 403 455 464 928 1367 1777 1778", "poses_and_their_eV_above_it_on_the_structures_mesh": [["C to 2 Ni and 1 Si (×2); C to 1 Ni (×2)", 0.0], ["C to 2 Ni and 1 Si (×2); C to 1 Ni and 1 Si (×2); C to 2 Ni", 0.08], ["C to 2 Ni (×2); C to 1 Ni; C to 2 Ni and 1 Si", 0.12], ["C to 2 Ni; C to 1 Ni; C to 1 Ni and 1 Si (×2)", 0.15]], "structure_Å": "C1 0.00 0.00 1.10; C2 0.78 -0.92 1.63; C3 1.61 -1.86 2.00; C4 2.59 -2.65 1.63; C5 3.56 -3.37 1.10; Si(s) -1.13 0.69 -0.17; Ni(s) 1.15 0.35 -0.58; Ni(s) -0.39 -1.68 0.06; Ni(s) 1.90 -3.85 0.06; Si(s) 4.31 -4.46 -0.17; Ni(s) 3.84 -2.20 -0.58"}, "run_times": ["a search for a fragment's poses with the learned potential PET-MAD (77 atoms): 480 s on 16 vCPUs (AMD EPYC).", "relaxations with a learned potential, and not DFT (77 atoms): 25 s on one shared H100.", "rev-vdW-DF2 relaxation of a slab, 6 runs (72 to 77 atoms): 23 to 184 s each on 16 vCPUs (AMD EPYC, Intel Xeon).", "rev-vdW-DF2 single point on a slab, with a search for lower electronic states, 4 runs (72 to 77 atoms): 21 to 266 s each on 16 vCPUs (AMD EPYC).", "r²SCAN+rVV10 single point on a slab, with a search for lower electronic states, 2 runs (72 to 77 atoms): 89 to 131 s each on 16 vCPUs (AMD EPYC).", "optB88-vdW single point on a slab, with a search for lower electronic states, 2 runs (72 to 77 atoms): 32 to 58 s each on 16 vCPUs (AMD EPYC, Intel Xeon).", "RPBE single point on a slab, with a search for lower electronic states, 2 runs (72 to 77 atoms): 26 to 30 s each on 16 vCPUs (AMD EPYC).", "rev-vdW-DF2 force constants of an adsorbate by finite differences in the DFT code (77 atoms): 486 s on 16 vCPUs (AMD EPYC)."]}